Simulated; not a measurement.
{"formula": "Fr2Mn3Cl8", "space_group": "C2/m", "property": "relaxed structure and formation energy", "method": {"name": "r²SCAN+U+rVV10 (U = 1.7 eV on Mn)", "program": "dft", "known_error": "On oxides and halides with a U in our tests, it missed measured formation enthalpies by 0.03 eV per atom and volumes by 2% on average."}, "notes": ["DFT took every step of the relaxation. No distortion of lower symmetry was looked for, except any that an order of spins or orbitals brings, so the crystal may be unstable against one.", "The values with spin–orbit coupling rest on a further run, with no atom moved and the spins started along c. All the others leave it out.", "The hull is built from a list of measured and predicted phases of these elements, in the same method. Most of those were relaxed by a learned potential and then loosely by DFT, which in a few left the potential's cell as it was.", "The energies of the metals with a U, and of O₂, F₂ and Cl₂, each have a shift that is fitted to measured formation enthalpies.", "A label such as Mn1 counts that element's sites, in the structure's order.", "The formation energy is relative to bcc Fr (a calculated form, as the solid has never been made), Mn's fitted energy and Cl₂'s fitted energy.", "Nearly all the compounds of Fr from which the hull is built are copies of like elements' compounds, so a missing competing phase is likelier than usual.", "Francium has no stable isotope, so this crystal is radioactive.", "Its gap is called direct or indirect in the zone of the magnetic cell, which is twice as large as the crystal's primitive cell and folds its bands.", "In our tests on five chlorides and bromides, the gap in r²SCAN with a U was up to 1.5 eV too narrow.", "r²SCAN+U+rVV10 can choose the wrong magnetic order, or give one to a crystal that really has none."], "structure": {"cell": {"a": 16.714, "b": 7.603, "c": 6.584, "beta": 106.39}, "sites": [["Fr", "4i", 0.2615, 0, 0.8286], ["Mn", "2a", 0, 0, 0], ["Mn", "4h", 0, 0.2599, 0.5], ["Cl", "4i", 0.0881, 0, 0.3925], ["Cl", "4i", 0.4027, 0, 0.5439], ["Cl", "8j", 0.0838, 0.2322, 0.8813]], "relaxed_in": "r²SCAN+U+rVV10 (U = 1.7 eV on Mn)", "before_relaxation": {"source": "a guess, made by putting other elements into another crystal's structure, with its cell estimated from like compounds, by learned potentials and a fit to DFT's volumes", "space_group": "C2/m", "cell": {"a": 16.577, "b": 7.822, "c": 6.712, "beta": 107.21}, "sites": [["Fr", "4i", 0.2652, 0, 0.8216], ["Mn", "2a", 0, 0, 0], ["Mn", "4h", 0, 0.2593, 0.5], ["Cl", "4i", 0.0881, 0, 0.3949], ["Cl", "4i", 0.4043, 0, 0.5444], ["Cl", "8j", 0.0865, 0.2264, 0.8816]]}}, "values": {"formation_energy_eV_per_atom": -1.811, "energy_above_hull_meV_per_atom": 73, "band_gap_eV": 3.8, "gap_is_direct": false, "least_direct_gap_eV": 3.88, "density_g_per_cm3": 3.7, "volume_Å3_per_atom": 30.87, "magnetic_order": "antiferromagnetic", "kind_of_order_is_decided_in_this_method": true, "net_moment_μB_per_formula_unit": 0.0, "formation_energy_with_spin_orbit_eV_per_atom": -1.81, "band_gap_with_spin_orbit_eV": 3.8, "dimensions_of_bonding": 3, "is_polar": false, "nearest_neighbours_Å": {"Mn–Cl": 2.51, "Fr–Cl": 3.4}, "neighbours": {"Fr": "6 Cl at 3.40 to 3.56 Å [distorted FrCl₆ trigonal prism]", "Mn1": "6 Cl (4 at 2.51 and 2 at 2.59 Å) [MnCl₆ octahedron, angles 84 to 96°]", "Mn2": "6 Cl (2 at 2.51, 2 at 2.52 and 2 at 2.68 Å) [MnCl₆ octahedron, angles 82 to 98°]", "Cl1": "3 Mn (1 at 2.59 and 2 at 2.68 Å) and 1 Fr at 3.46 Å", "Cl2": "2 Mn at 2.52 Å (93° apart) and 1 Fr at 3.40 Å", "Cl3": "2 Mn at 2.51 Å (100° apart) and 2 Fr at 3.42 and 3.56 Å"}, "shortest_distances_of_other_pairs_Å": {"Mn–Mn": 3.65}, "lowest_mixture_of_other_formulas": [{"formula": "FrMnCl3", "space_group": "R-3m", "share_of_atoms": 0.641, "formation_energy_eV_per_atom": -1.957, "structure_is_by_analogy": true}, {"formula": "FrMn4Cl9", "space_group": "I4_1/a", "share_of_atoms": 0.359, "formation_energy_eV_per_atom": -1.752, "structure_is_by_analogy": true}], "energy_above_that_mixture_meV_per_atom": 73}, "notes_on_the_results": {"notes": ["Through its 6 Cl, each Mn shares edges with 4 Mn. That count leaves out Fr.", "Another structure of this formula, one built by analogy with a form of Na₂Mn₃Cl₈, in space group R-3m, lies 13 meV per atom above the crystal.", "The relaxed crystal is itself among the listed phases, one built by analogy with a form of Cs₂Mn₃Cl₈.", "Occupations of the d shells' natural orbitals, out of 1 for each spin, with U = 1.7 eV on Mn: Mn1, majority 1.00 × 4, 0.99 and minority 0.10, 0.09, 0.03, 0.02 × 2; Mn2, majority 1.00 × 4, 0.99 and minority 0.09, 0.08, 0.03, 0.02 × 2."]}, "run_times": {"relaxation_and_ground_state": ["r²SCAN+U+rVV10 single point, 6 runs (13 atoms, spin-polarised): from 40 s (24 k-points, light settings) to 2.5 min (24 k-points) on 4 vCPUs, summing to 7.0 min.", "r²SCAN+U+rVV10 single point, 15 runs (spin-polarised): from 23 s (26 atoms, 15 k-points, light settings) to 1.9 min (26 atoms, 60 k-points) on 16 vCPUs, summing to 13 min.", "r²SCAN+U+rVV10 relaxation (13 atoms, 24 k-points, spin-polarised, 6 steps): 2.4 min on 16 vCPUs (Intel Xeon).", "r²SCAN+U+rVV10 single point with band energies, 3 runs (26 atoms, spin-polarised): from 1.9 min (12 k-points, bands at 12 k-points) to 3.5 min (60 k-points, bands at 63 k-points) on 16 vCPUs (Intel Xeon), summing to 7.5 min.", "r²SCAN+U+rVV10+SOC single point with band energies (26 atoms, 12 k-points, bands at 12 k-points): 7.3 min on 16 vCPUs (AMD EPYC).", "Together these used 8.6 vCPU-hours."]}}